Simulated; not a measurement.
{"formula": "LaWBO6", "space_group": "P2_1", "property": "Seebeck coefficient against doping and temperature", "of": {"carriers": "holes"}, "method": {"name": "Boltzmann equation at a constant relaxation time, on r²SCAN's bands with spin–orbit coupling", "program": "The DFT code and BoltzTraP2 26.3.1", "known_error": "In our only tests with gaps over 1 eV in r²SCAN, on three oxides and TiCoSb, whose gaps reach 2.2 eV, it fell short of all 14 measured coefficients, typically by a third. Our checks add no k-points between the lines that a note describes, so a value can occasionally be off by several times what they show, above all where many bands cross near an edge, as in a supercell."}, "notes": ["Each mass is that of one parabolic band with as many holes and the same conductivity or Seebeck coefficient.", "While one sign of carrier conducts, the coefficient depends on how the relaxation time changes with energy, and not on its length. The second set of values has scattering in proportion to the density of states, which in doped crystals missed measurements by more, nearly always falling short, and sometimes had the wrong sign.", "Doping only moves the Fermi level in the static crystal's bands, which is crude at 10²¹ per cm³. Phonon drag and polarons are left out, and whether the crystal can be so doped or so heated isn't calculated.", "The remaining notes are on the crystal's structure and ground state.", "In a wide-gap oxide of Ti, V, Nb, Ta, Mo or W, the gap in r²SCAN is typically 0 to 15% below the measured edge of absorption, by our tests."], "caution": "Some of these results are doubtful; see the notes after them.", "values": {"net_doping_per_cm3": [1e+18, 1e+19, 1e+20, 1e+21], "seebeck_coefficient_microvolt_per_K": {"300 K": [738, 540, 345, 166], "600 K": [824, 626, 428, 233], "900 K": [857, 659, 460, 262]}, "seebeck_coefficient_with_scattering_by_density_of_states_microvolt_per_K": {"300 K": [656, 459, 268, 124], "600 K": [781, 583, 386, 202], "900 K": [829, 630, 432, 238]}, "seebeck_coefficient_by_axis_microvolt_per_K": {"best conducting": {"300 K": [759, 560, 364, 179], "600 K": [834, 635, 437, 240], "900 K": [861, 662, 464, 265]}, "second": {"300 K": [669, 471, 275, 93], "600 K": [757, 559, 361, 173], "900 K": [825, 627, 429, 240]}, "third": {"300 K": [668, 470, 273, 88], "600 K": [752, 554, 356, 167], "900 K": [821, 622, 425, 236]}}, "conductivity_over_relaxation_time_1e18_per_ohm_m_s": {"300 K": [0.0076, 0.076, 0.75, 7.0], "600 K": [0.0067, 0.067, 0.67, 6.6], "900 K": [0.0061, 0.061, 0.61, 6.0]}, "conductivity_over_relaxation_time_by_axis_1e18_per_ohm_m_s": {"best conducting": {"300 K": [0.018, 0.18, 1.8, 18], "600 K": [0.018, 0.18, 1.8, 18], "900 K": [0.016, 0.16, 1.6, 16]}, "second": {"300 K": [0.0032, 0.032, 0.3, 2.0], "600 K": [0.0016, 0.016, 0.15, 1.3], "900 K": [0.0011, 0.011, 0.11, 1.0]}, "third": {"300 K": [0.002, 0.02, 0.19, 1.2], "600 K": [0.00097, 0.0097, 0.094, 0.76], "900 K": [0.00067, 0.0067, 0.066, 0.59]}}, "fermi_level_below_the_valence_band_top_eV": {"300 K": [-0.15, -0.09, -0.03, 0.05], "600 K": [-0.36, -0.25, -0.13, 0.01], "900 K": [-0.6, -0.42, -0.24, -0.05]}, "conductivity_mass_in_electron_masses": {"300 K": [3.7, 3.7, 3.8, 4.0], "600 K": [4.2, 4.2, 4.2, 4.3], "900 K": [4.6, 4.6, 4.6, 4.7]}, "seebeck_mass_in_electron_masses": {"300 K": [6.6, 6.7, 6.7, 7.1], "600 K": [6.5, 6.5, 6.5, 6.4], "900 K": [5.6, 5.6, 5.6, 5.4]}, "highest_power_factor_over_relaxation_time_1e10_W_per_m_K2_s": {"300 K": 19, "600 K": 36, "900 K": 41}, "doping_at_that_power_factor_per_cm3": {"300 K": 1e+21, "600 K": 1e+21, "900 K": 1e+21}, "seebeck_coefficient_at_that_power_factor_microvolt_per_K": {"300 K": 166, "600 K": 233, "900 K": 262}, "gap_of_these_bands_eV": 4.35}, "structure": {"cell": {"a": 6.033, "b": 4.103, "c": 9.465, "beta": 99.82}, "sites": [["La", "2a", 0.1425, 0, 0.1981], ["W", "2a", 0.2878, 0.9366, 0.6449], ["B", "2a", 0.3838, 0.4169, 0.0015], ["O", "2a", 0.0596, 0.0123, 0.7455], ["O", "2a", 0.1756, 0.5175, 0.0043], ["O", "2a", 0.2322, 0.0145, 0.4586], ["O", "2a", 0.2812, 0.5054, 0.6591], ["O", "2a", 0.4273, 0.5183, 0.2691], ["O", "2a", 0.436, 0.0917, 0.0331]], "relaxed_in": "r²SCAN", "starting_structure": "a calculated one from the Materials Project"}, "ground_state": {"method": "r²SCAN", "program": "dft", "energy_above_hull_meV_per_atom": 3, "magnetic_order": "none"}, "notes_on_the_results": {"notes": ["The bands have a gap of 4.35 eV, against a gap of 4.42 eV without spin–orbit coupling. r²SCAN puts empty f bands too low and filled ones too high, so these results would be unreliable if the narrow f bands of La lay near a band edge, which this calculation doesn't tell.", "Within 0.3 eV of their top, the valence bands have maxima at the zone-boundary point k = (0.5, 0.5, −0.5) (one valley), at the zone-boundary point k = (0.5, 0.5, −0.5) (one valley, 0.01 eV lower), at a point near k = (0.08, 0.48, −0.44) (one valley, in one spin–orbit branch, 0.11 eV lower), at the zone-boundary point k = (0, 0.5, 0.5) (one valley, in one spin–orbit branch, 0.12 eV lower) and further off at other points. Here k is in the reciprocal axes of the conventional cell. Valleys with a barrier of under 15 meV between them count as one. Where the coupling parts the spins, a valley that is named for a point may lie beside it. Where two bands cross, the interpolation can make the crossing look like a valley.", "The sums count the calculated bands' states within 1.2 eV of the band edges, with BoltzTraP2's limit on the Fermi function's argument (fd._FD_XMAX) set to 60. For the second set, our script finds the mean squared velocity at each energy in bins of 0.005 meV, on up to eight randomly shifted k-meshes.", "BoltzTraP2 interpolated the bands from 566 k-points that symmetry leaves distinct, and misses further points near the edges by about 1 meV. The crystal's lattice planes lie up to 9.3 Å apart, so each k-point near a band edge was put on a line of 12 across the zone, at right angles to those planes. As a check, the sums were repeated with lines of half as many, and with a Fourier series that is smoother from one line to the next, each time with other random shifts. That changes the given tables of Seebeck coefficients and conductivities by 1% or less, with a coefficient's size taken as at least 86 μV/K and at most 500.", "The values without an axis are for grains of all orientations side by side. In so low a symmetry the axes are the conductivity's principal ones, which are found anew at each doping and temperature. It can conduct under 5% as well along the third as it does at best, so the coefficient there is of little use.", "The highest power factor is sought among the dopings of 10¹⁷ to 10²¹ per cm³ that give the coefficient the carriers' own sign, and leave the Fermi level within 0.5 eV of the gap. At 300, 600 and 900 K it is still rising at one of those limits."]}, "run_times": {"this_property": ["r²SCAN+SOC single point with band energies, 2 runs (18 atoms, 48 k-points): 46 s (bands at 52 k-points) and 2.6 min (bands at 217 k-points) on 16 vCPUs (Intel Xeon).", "r²SCAN+SOC single point with band energies, 2 runs (18 atoms, 48 k-points): 1.8 min (bands at 172 k-points) and 5.0 min (bands at 171 k-points) on 16 vCPUs (Intel Xeon).", "BoltzTraP2, band interpolation and Boltzmann transport, 3 runs (18 atoms, 38 bands): from 38 s to 40 s (both of those: 566 irreducible k-points) on 4 vCPUs (AMD EPYC), summing to 2.0 min.", "BoltzTraP2, band interpolation and search for valleys (18 atoms, 38 bands, 229 irreducible k-points): 3 s on 4 vCPUs (AMD EPYC).", "Together these used 2.9 vCPU-hours."]}}